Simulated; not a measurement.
{"material": "amorphous SiO₂/largely crystalline HfO₂ with an oxide layer of 75% Sr and 25% Ti", "family": "dipole layers between amorphous silica and largely crystalline hafnia", "design": {"dopant": "Ti", "codopant": "Sr", "share": 75}, "added_cations_1e14_per_cm2": {"Sr": 5.44, "Ti": 1.81}, "method": "Learned potentials made this structure. NEP89 quenched the two films, and PET-MAD relaxed them, and then, with every mass set to 25 u, melted the middle of the stack at 5000 K, held it at 3200 K for 4.5 ps, cooled it to 1400 K in 9 ps and then to 100 K, and relaxed it. r²SCAN at 500 eV (PAW, Γ point, dipole correction) then relaxed it for up to 12 steps, towards 0.12 eV/Å. Atoms tagged 0 stayed where the potentials put them, and those tagged 2 moved as one body. The undoped stacks' and crystalline oxides' values were calculated beforehand in the DFT code, with the same PAW files. A threshold shift is the vacuum step of a blank, which is the same stack with a layer of HfO₂, less this stack's.", "check_against_measurements": "This method missed its check: for six elements, differences between mean shifts were 0.32 V off, where 0.25 was allowed and predicting no change gives 0.44. That supports a large change's direction, and not its size. The other quantities are unchecked. Measured with Sr alone, in other stacks: the most negative of five caps of unknown dose (Kirsch et al., Applied Physics Letters, 2008), whose shifts were 0.25 to 0.6 V in size (Sivasubramani et al., VLSI Symposium 2007). Measured with Ti alone, in other stacks: about +0.25 V for 1 nm of its oxide (Maeng et al., Applied Physics Letters 96, 082905, 2010).", "limits": "There is no silicon channel, gate metal or fixed charge, and the layer was put at the interface by hand. The potentials have no explicit long-range electrostatics. PET-MAD's energies favour large dipoles more than r²SCAN's do, so it probably exaggerates differences between layers. The slab's free faces can set its gap. The melt's height is fixed by an assumed volume for each oxide, which the added thickness mostly repeats.", "note": "This is one small glass. Its step scatters from glass to glass by 0.6 to 1.2 V, depending on the layer, so only the mean of many is a prediction. A state's shares are as the DFT code divides it among the atoms, and another division would give other shares.", "zero_of_the_shifts": "The blank only adds HfO₂ to HfO₂, which should shift nothing, yet its vacuum step lies 0.26 ± 0.05 V from that of the stack with no layer, for an unknown cause. So the zero of these shifts is unsure by about that much, and those from the blank were mostly more negative than the measured ones.", "threshold_shift_of_all_cells_V": {"mean": -0.927, "standard_error": 0.08, "cells": 128, "mean_from_the_stack_with_no_layer": -0.662}, "r2SCAN": {"vacuum_step_hafnia_less_silica_eV": 0.486, "slab_gap_eV": 3.89, "highest_filled_state_shares": {"O": 0.94, "Si": 0.0, "Hf": 0.04, "Sr": 0.01, "Ti": 0.01}, "lowest_empty_state_shares": {"O": 0.29, "Si": 0.01, "Hf": 0.08, "Sr": 0.01, "Ti": 0.61}, "threshold_shift_V": -2.263, "largest_force_left_eV_per_angstrom": 0.076, "dopants": {"Sr": {"effective_coordination_number": 5.45, "oxygen_bond_angstrom": 2.54, "share_of_its_oxygens_on_Si": 0.67, "share_of_its_oxygens_on_Hf": 0.46}, "Ti": {"effective_coordination_number": 4.18, "oxygen_bond_angstrom": 1.845, "share_of_its_oxygens_on_Si": 0.0, "share_of_its_oxygens_on_Hf": 0.89}}, "Si_O_Si_bridges": 43, "oxygens_on_one_Si": 10, "O_O_bonds": 0}, "structure_from_the_learned_potentials": {"cell_angstrom": [10.5, 10.5, 30.0], "elements": "O O Si O Si Si Si O O O O Si O O O O O O O Si O Si O Si O Si Si O O Si O Si O O O O O Si O O Si O Si Si O O Si O O O O Si Si O O O Si O Si O O O O O O O O Si O Si Si O O O O O Hf O O Hf Hf Hf O O Hf O O O O O Hf O O Hf Hf Hf Hf O O O O O Hf O Hf O O O Hf O O O O O O O Hf Hf Hf Hf Hf O Hf Hf O O O O O O Hf O O Hf O O O Hf O O Hf O O O O O Sr O Sr Ti O Sr O O O Sr Ti O Sr O O Sr", "tags": "101011100100100101101010100100100100001110111010000001001110011101100010112121111111211222211212121111211221211222221111112121111111211112211111111111111111111111", "positions_angstrom": [[3.64, 1.199, 10.231], [4.858, 1.587, 7.934], [5.13, 7.052, 9.818], [4.294, 5.002, 7.012], [0.046, 2.357, 11.99], [3.0, 1.126, 11.772], [4.335, 5.601, 15.365], [9.667, 4.363, 6.417], [8.791, 8.791, 8.56], [1.6, 1.954, 11.75], [9.619, 6.216, 8.08], [8.195, 3.984, 7.037], [4.588, 6.48, 11.247], [8.882, 0.385, 5.465], [7.023, 5.058, 6.681], [9.793, 3.073, 10.757], [2.601, 3.229, 6.201], [0.22, 9.207, 11.729], [7.082, 2.701, 10.816], [2.325, 1.642, 6.301], [9.737, 4.83, 15.267], [7.65, 1.052, 6.311], [2.29, 7.42, 12.24], [9.894, 7.629, 8.816], [5.709, 9.087, 12.755], [5.708, 5.776, 7.269], [1.197, 8.036, 6.541], [3.222, 4.765, 12.614], [0.794, 8.129, 8.138], [0.125, 5.529, 6.986], [6.154, 8.269, 10.297], [8.999, 10.402, 8.566], [2.305, 1.253, 7.905], [4.072, 6.686, 14.096], [0.942, 1.291, 5.559], [7.701, 0.554, 7.863], [5.988, 5.991, 8.857], [3.509, 1.893, 8.811], [7.986, 9.631, 11.701], [7.7, 7.151, 12.206], [3.485, 6.308, 12.515], [0.524, 9.231, 5.688], [6.817, 8.448, 11.853], [1.646, 8.928, 12.526], [9.858, 5.804, 12.718], [8.339, 3.732, 8.634], [9.483, 4.528, 13.701], [3.242, 3.494, 8.821], [4.696, 9.592, 7.377], [5.389, 7.23, 6.607], [7.774, 2.646, 6.258], [4.857, 0.524, 6.676], [4.173, 8.086, 7.285], [8.157, 5.096, 10.808], [3.883, 7.493, 8.779], [3.593, 0.827, 5.692], [8.295, 3.576, 10.249], [5.55, 4.601, 14.995], [8.914, 6.334, 11.491], [1.544, 5.079, 7.646], [6.196, 0.616, 5.778], [2.708, 10.037, 11.948], [4.241, 1.605, 12.641], [9.749, 7.205, 10.395], [0.556, 6.672, 5.92], [9.357, 0.379, 10.044], [7.931, 4.107, 13.674], [10.387, 0.167, 6.045], [2.803, 8.039, 6.424], [2.924, 4.26, 7.416], [9.484, 10.223, 11.538], [10.269, 0.291, 7.656], [5.039, 2.823, 21.281], [8.532, 1.077, 21.707], [6.108, 4.559, 22.711], [7.787, 10.078, 15.307], [1.834, 6.305, 23.688], [5.031, 6.282, 21.29], [2.137, 2.909, 17.968], [1.439, 6.339, 20.004], [7.548, 4.659, 15.724], [3.631, 1.238, 17.938], [3.067, 0.967, 16.064], [8.504, 8.122, 21.728], [9.519, 1.057, 23.466], [7.45, 2.727, 19.982], [0.59, 1.009, 20.522], [6.107, 1.058, 22.718], [8.305, 2.806, 23.812], [3.163, 8.057, 23.649], [6.996, 6.311, 22.093], [7.779, 4.357, 17.798], [2.775, 8.188, 16.211], [1.834, 9.802, 23.691], [4.101, 8.051, 21.729], [6.997, 2.808, 22.093], [1.437, 2.804, 20.003], [8.303, 6.301, 23.808], [4.605, 6.137, 16.926], [7.736, 6.283, 20.182], [2.61, 9.882, 18.281], [7.825, 8.337, 18.024], [9.52, 4.557, 23.453], [2.909, 7.975, 19.939], [6.712, 2.541, 18.12], [3.159, 1.055, 23.639], [0.082, 2.799, 22.749], [4.807, 3.151, 17.822], [6.997, 9.809, 22.096], [8.535, 4.415, 21.679], [2.542, 6.268, 21.823], [8.302, 9.803, 23.819], [0.081, 6.304, 22.752], [0.081, 9.803, 22.761], [6.106, 8.059, 22.72], [0.794, 4.552, 24.526], [4.08, 4.56, 21.814], [4.077, 1.093, 21.801], [8.078, 8.243, 16.073], [8.998, 4.62, 19.633], [3.361, 4.587, 17.89], [9.981, 6.303, 18.967], [9.519, 8.057, 23.461], [9.003, 7.97, 19.717], [3.161, 4.559, 23.638], [0.456, 8.04, 20.532], [3.066, 1.286, 19.934], [2.556, 9.82, 21.81], [9.952, 2.769, 19.147], [2.235, 6.289, 18.123], [3.711, 7.941, 17.878], [5.012, 9.855, 21.341], [0.793, 1.057, 24.535], [9.158, 0.957, 19.733], [5.347, 9.004, 16.93], [2.935, 4.772, 15.722], [0.518, 4.575, 20.457], [1.833, 2.804, 23.686], [0.792, 8.051, 24.533], [7.586, 9.851, 20.071], [1.53, 9.73, 20.014], [5.553, 0.756, 18.408], [8.143, 0.989, 17.876], [2.526, 2.862, 21.83], [0.06, 3.355, 13.273], [10.127, 9.777, 18.972], [0.983, 9.87, 16.37], [7.21, 2.537, 16.016], [1.57, 2.754, 15.34], [8.412, 1.112, 16.032], [3.115, 4.544, 19.888], [5.538, 3.786, 12.653], [9.729, 1.027, 12.463], [5.311, 8.248, 19.348], [10.117, 1.368, 15.754], [4.228, 9.53, 14.716], [6.272, 9.408, 18.518], [9.945, 8.047, 16.014], [1.184, 6.724, 15.165], [7.338, 6.571, 15.439], [1.505, 9.1, 14.078], [6.008, 0.609, 10.855]]}, "structure_after_r2SCAN": {"cell_angstrom": [10.5, 10.5, 30.0], "elements": "O O Si O Si Si Si O O O O Si O O O O O O O Si O Si O Si O Si Si O O Si O Si O O O O O Si O O Si O Si Si O O Si O O O O Si Si O O O Si O Si O O O O O O O O Si O Si Si O O O O O Hf O O Hf Hf Hf O O Hf O O O O O Hf O O Hf Hf Hf Hf O O O O O Hf O Hf O O O Hf O O O O O O O Hf Hf Hf Hf Hf O Hf Hf O O O O O O Hf O O Hf O O O Hf O O Hf O O O O O Sr O Sr Ti O Sr O O O Sr Ti O Sr O O Sr", "tags": "101011100100100101101010100100100100001110111010000001001110011101100010112121111111211222211212121111211221211222221111112121111111211112211111111111111111111111", "positions_angstrom": [[3.607, 1.197, 10.24], [4.858, 1.587, 7.934], [5.168, 7.098, 9.795], [4.294, 5.002, 7.012], [0.079, 2.504, 11.976], [3.036, 1.311, 11.817], [4.318, 6.1, 15.235], [9.667, 4.363, 6.417], [8.791, 8.791, 8.56], [1.66, 2.177, 11.762], [9.619, 6.216, 8.08], [8.195, 3.984, 7.037], [4.652, 6.537, 11.221], [8.882, 0.385, 5.465], [7.023, 5.058, 6.681], [9.838, 3.164, 10.709], [2.601, 3.229, 6.201], [0.406, 9.472, 11.353], [7.108, 2.849, 10.874], [2.325, 1.642, 6.301], [9.771, 5.146, 15.191], [7.65, 1.052, 6.311], [2.391, 7.695, 11.983], [9.894, 7.629, 8.816], [5.788, 9.327, 12.595], [5.708, 5.776, 7.269], [1.197, 8.036, 6.541], [3.172, 5.034, 12.674], [0.794, 8.129, 8.138], [0.125, 5.529, 6.986], [6.197, 8.331, 10.21], [8.999, 10.402, 8.566], [2.305, 1.253, 7.905], [4.108, 7.109, 13.929], [0.942, 1.291, 5.559], [7.701, 0.554, 7.863], [5.988, 5.991, 8.857], [3.509, 1.893, 8.811], [8.126, 9.649, 11.67], [7.65, 7.204, 12.133], [3.481, 6.561, 12.457], [0.524, 9.231, 5.688], [6.87, 8.556, 11.758], [1.598, 9.062, 12.438], [9.92, 5.99, 12.64], [8.339, 3.732, 8.634], [9.499, 4.769, 13.647], [3.242, 3.494, 8.821], [4.696, 9.592, 7.377], [5.389, 7.23, 6.607], [7.774, 2.646, 6.258], [4.857, 0.524, 6.676], [4.173, 8.086, 7.285], [8.218, 5.204, 10.722], [3.883, 7.493, 8.779], [3.593, 0.827, 5.692], [8.33, 3.662, 10.25], [5.541, 5.092, 14.902], [8.917, 6.438, 11.455], [1.544, 5.079, 7.646], [6.196, 0.616, 5.778], [2.712, 10.299, 12.305], [4.342, 1.83, 12.568], [9.788, 7.298, 10.392], [0.556, 6.672, 5.92], [9.252, 0.54, 9.993], [7.929, 4.452, 13.592], [10.387, 0.167, 6.045], [2.803, 8.039, 6.424], [2.924, 4.26, 7.416], [9.563, 10.358, 11.445], [10.269, 0.291, 7.656], [4.945, 3.434, 21.06], [8.431, 1.672, 21.505], [6.007, 5.168, 22.504], [7.65, 10.637, 15.078], [1.732, 6.914, 23.48], [4.942, 6.894, 21.077], [2.078, 3.5, 17.775], [1.375, 6.934, 19.795], [7.524, 5.168, 15.598], [3.537, 1.816, 17.735], [3.037, 1.538, 15.832], [8.4, 8.736, 21.516], [9.417, 1.666, 23.258], [7.376, 3.283, 19.779], [0.508, 1.605, 20.339], [6.005, 1.668, 22.511], [8.203, 3.416, 23.605], [3.062, 8.666, 23.442], [6.895, 6.92, 21.885], [7.711, 4.904, 17.622], [2.819, 8.798, 15.936], [1.732, 10.412, 23.484], [4.001, 8.662, 21.536], [6.895, 3.417, 21.886], [1.343, 3.389, 19.813], [8.201, 6.91, 23.601], [4.584, 6.693, 16.769], [7.677, 6.872, 19.983], [2.523, 10.459, 18.027], [7.727, 8.889, 17.9], [9.419, 5.166, 23.246], [2.828, 8.569, 19.704], [6.638, 3.068, 17.933], [3.058, 1.664, 23.432], [-0.02, 3.408, 22.542], [4.747, 3.719, 17.663], [6.895, 10.418, 21.889], [8.43, 5.001, 21.471], [2.457, 6.885, 21.618], [8.2, 10.412, 23.611], [-0.02, 6.914, 22.545], [-0.021, 10.412, 22.554], [6.004, 8.668, 22.512], [0.692, 5.161, 24.318], [3.994, 5.172, 21.629], [3.985, 1.699, 21.606], [7.895, 8.821, 15.946], [8.928, 5.209, 19.447], [3.334, 5.152, 17.743], [9.923, 6.885, 18.739], [9.417, 8.666, 23.254], [8.958, 8.552, 19.525], [3.06, 5.168, 23.43], [0.396, 8.619, 20.349], [2.971, 1.853, 19.716], [2.464, 10.415, 21.598], [9.88, 3.357, 18.943], [2.159, 6.891, 17.871], [3.664, 8.521, 17.656], [4.918, 10.466, 21.123], [0.692, 1.666, 24.327], [9.086, 1.548, 19.55], [5.428, 9.495, 16.7], [2.912, 5.305, 15.604], [0.435, 5.172, 20.261], [1.731, 3.413, 23.478], [0.691, 8.66, 24.326], [7.481, 10.47, 19.87], [1.455, 10.322, 19.79], [5.45, 1.312, 18.161], [8.067, 1.516, 17.688], [2.442, 3.464, 21.62], [-0.002, 3.533, 13.224], [10.045, 10.36, 18.815], [0.956, 10.396, 16.008], [7.131, 3.05, 15.852], [1.538, 3.332, 15.233], [8.34, 1.63, 15.85], [3.025, 5.179, 19.7], [5.542, 4.084, 12.636], [9.812, 1.131, 12.414], [5.197, 8.853, 19.142], [10.053, 1.879, 15.582], [4.413, 10.095, 14.57], [6.215, 9.998, 18.368], [9.763, 8.7, 16.045], [0.954, 7.141, 15.508], [7.4, 7.072, 15.246], [1.011, 9.011, 13.883], [6.067, 0.77, 10.937]]}, "run_times": ["melt and quench of 2 cells with the learned potential PET-MAD, 64 runs (162 atoms): 2,042 to 5,028 s each on 4 vCPUs (AMD EPYC, Intel Xeon).", "r²SCAN relaxation, 128 runs (162 atoms): 118 to 1,230 s each on 16 vCPUs (AMD EPYC, Intel Xeon).", "HSE06 single point, 4 runs (162 atoms): 370 to 527 s each on 16 vCPUs (AMD EPYC)."]}